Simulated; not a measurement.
{"film": "amorphous In–Y oxide (In:Y = 5:1)", "atoms_in_a_cell": {"In": 50, "Y": 10, "O": 90}, "method": "Plane-wave PAW calculations in our DFT code, on periodic amorphous cells of 52 to 72 metal atoms, which a learned potential quenched and r²SCAN relaxed. The other methods are single points there, and the nuclei are at rest. DD-PBE0 has 1/ε∞ of exact exchange, and HISS is a double range-separated hybrid. DD-RSH-CAM has Thomas and Fermi's range here, counting any filled outer d shells, which isn't fitted to ε(q) as the published method's is. In the gaps that share is 0.248 and that range 1.25 Å⁻¹, while for ε∞ DD-PBE0's share is 1.11 over r²SCAN's ε∞ of the cell. The structures are from the one k-point (¼, ¼, ¼), and the levels and masses from a 2×2×2 mesh that includes Γ. Permittivities are by perturbation theory, with the field on a shifted 2×2×2 mesh in r²SCAN, and at that one k-point in DD-PBE0, which lowered a hybrid's ε∞ by 1% in a cell of InGaZnO₄. The middle of the smooth cutoff is at 540 eV, or 510 in the hybrids and 570 in TASK, and the ageing's trials were at 330.", "film's_making": "The film is modelled by 6 cubic and periodic cells of 150 atoms, with no surface and no hydrogen of their own. They're fully oxidised (In at +3, Y at +3), so no cation dopes them, and they have no carriers. A learned potential cooled each from a melt, at 30 K/ps from 1,900 to 700 K, at no pressure. Its cations began mixed at random, and cells so small can't show whether they would separate. 2 more of this film's cells were dropped for beginning to crystallise. r²SCAN relaxed the cells to zero pressure, though a cube keeps a shear stress, mostly of 1 to 2 GPa, and aged them: it put a vacancy (neutral, and +2) or a proton at each O, or a hydride beside each metal atom, relaxed, undid that and relaxed again, and kept forms that were over 0.04 eV lower with no O–O or metal–metal bond. A wider search can still find lower ones. A sputtered or ALD film isn't made so, and its structure may differ.", "definitions": "The gap is from the highest filled level to the lowest empty one. The former is a localised tail state, so it isn't a Tauc gap. An edge's zero is the electrostatic potential within 0.5 Å of the O nuclei, less the free atom's, as a mean. It depends on the PAW datasets, so only changes between films in one method mean anything. Those aren't band offsets, since the zero moves with O's neighbours, as a core level does. The mass is the mean of three at the conduction band's minimum, with no carriers. The ions' part is harmonic and at fixed strain, and one soft mode can raise it greatly, so a film's is its cells' median. A metal atom is bonded to each O within 2.65 Å for In and 2.95 Å for Y. The number of atoms that a state is spread over is the inverse of the sum of their shares' squares. Bragg strength is the mean of the three largest |⟨exp(ik·r)⟩|², and crystal-like atoms are counted by Steinhardt's q₆, each for the more ordered of the cations and the anions. A cell that passed 0.35 or 25% was dropped.", "known_errors": "The following tests are of the same methods in amorphous In–Ga–Zn oxides, and not in this film. In one cell of InGaZnO₄, Γ alone gave gaps within 0.05 eV (1.1%) of this mesh's in r²SCAN, TASK, HSE06, PBE0, DD-RSH-CAM and G₀W₀, and finer meshes raised r²SCAN's ε∞ by 0.4%. G₀W₀'s gap there, at Γ, was 21% wider from HSE06 than from r²SCAN. Before any ageing, eight cells of InGaZnO₄ that were three times as large had mean gaps at Γ 11 ± 4% narrower in r²SCAN and 7 ± 2% in HSE06 than eight of 168 atoms (with standard errors). So the gap isn't converged in size, probably since a larger cell holds a deeper tail state. In r²SCAN those cells were 1.3 ± 0.8% denser, and their mean bonds 0.1 to 0.2% longer. For ten cells drawn at random across the films, r²SCAN in VASP (at 600 eV, with its own PAW datasets) gave gaps at Γ 1.2 to 2.7% narrower than our DFT code's, and pressures of 0.8 to 1.1 GPa, which our DFT code's stiffnesses turn into 0.8 to 1.2% more volume. With harder datasets, at 750 eV and Γ alone, one of them had −0.6 GPa.", "lab_check": "Measured amorphous oxides with Sn, Si or Mg were compared with the nearest of our films, or with a mean of two. Films with W, Al, Hf or any other added cation weren't checked, nor were any masses, edges or permittivities. Four densities, of In–Si and In–Sn oxides, were 7.2% off in r²SCAN (root mean square), and their changes by 60% of the measured ones, which misses our bars of 5 and 50%. In–Si's three were 5 to 9% too high and In–Sn's 4% too low, but they were measured in different ways. With no bar set, ours were 16 and 21% denser than an ALD Sn–Zn oxide and SnO₂ from solution. The peaks of nine In–O, Sn–O and Zn–O bond lengths were 0.8% off (root mean square), within our bar of 2%. Against six measured gaps of oxides with Sn or Mg, HSE06's were 17 to 45% too narrow (31% on average), which misses our bar of 15%, r²SCAN's 63% and TASK's 36%, while DD-RSH-CAM's were on average 18% too wide. HISS's and DD-PBE0's were 12 and 15% off, either way (root mean squares). No method gave the changes from film to film better than guessing none, though the papers' ways of reading a gap differ by about as much as their films do. A measured gap is an extrapolated onset, which leaves out the tail states that set these.", "cell": 6, "structure_in_r²SCAN": {"cube's_side_Å": 12.6047, "positions_Å": ["In 12.423 6.635 4.527", "In 2.549 1.131 2.559", "In 9.557 2.171 5.749", "In 2.743 8.046 3.814", "In 8.758 6.692 9.578", "In 9.920 4.520 3.428", "In 12.134 5.916 1.313", "In 12.130 2.096 7.797", "In 9.395 12.406 12.575", "In 6.245 9.510 4.050", "In 7.673 3.071 11.637", "In 2.695 6.699 9.169", "In 5.585 3.146 1.581", "In 6.297 11.668 11.646", "In 3.367 2.085 6.096", "In 7.456 12.254 5.878", "In 2.190 0.274 8.512", "In 8.769 0.188 8.916", "In 7.372 8.953 7.230", "In 12.013 4.559 10.271", "In 9.495 7.956 3.159", "In 10.569 3.260 0.335", "In 11.952 0.623 2.258", "In 9.296 3.470 8.998", "In 9.797 11.170 3.772", "In 7.602 9.740 1.083", "In 2.435 5.550 6.185", "In 6.506 2.970 4.837", "In 8.872 5.820 6.194", "In 2.663 3.603 9.592", "In 3.598 10.183 1.240", "In 4.985 6.826 1.145", "In 2.262 10.265 10.380", "In 1.135 9.538 6.746", "In 12.571 9.569 3.130", "In 1.796 7.961 0.113", "In 8.723 9.893 10.445", "In 6.152 6.163 4.142", "In 11.783 5.782 7.533", "In 0.220 11.281 12.526", "In 0.207 12.530 5.416", "In 5.076 4.699 11.330", "In 5.114 11.356 8.549", "In 11.935 11.078 8.822", "In 4.426 8.119 6.673", "In 2.130 4.255 0.332", "In 3.265 4.770 3.235", "In 8.076 5.965 0.550", "In 10.681 8.723 0.126", "In 8.675 1.510 2.516", "Y 0.434 1.428 11.136", "Y 12.179 7.911 10.031", "Y 3.861 1.048 11.694", "Y 5.434 8.271 10.602", "Y 3.795 11.561 5.077", "Y 5.564 5.096 7.567", "Y 5.768 1.877 8.621", "Y 10.448 9.234 6.571", "Y 0.428 3.318 4.422", "Y 5.518 12.427 2.268", "O 6.580 7.954 5.375", "O 12.131 8.861 8.046", "O 9.885 1.600 7.887", "O 11.604 7.538 2.663", "O 12.532 0.478 9.089", "O 11.416 0.262 12.119", "O 5.369 0.179 10.158", "O 3.445 11.637 2.785", "O 8.459 10.370 6.118", "O 5.313 4.135 3.514", "O 11.193 3.905 8.232", "O 4.254 6.721 3.098", "O 12.277 7.424 12.314", "O 0.825 1.235 3.759", "O 11.033 7.025 6.029", "O 10.884 2.470 2.292", "O 1.909 8.134 10.497", "O 4.014 12.581 7.225", "O 6.054 11.572 4.464", "O 6.812 9.629 11.715", "O 7.817 2.154 9.717", "O 12.003 4.921 3.291", "O 3.550 1.814 9.198", "O 9.055 0.296 4.608", "O 0.655 6.010 9.175", "O 6.596 1.656 2.864", "O 2.379 7.776 7.187", "O 4.082 9.261 4.833", "O 1.774 11.155 5.562", "O 5.122 3.001 6.710", "O 10.784 6.174 9.422", "O 8.854 6.259 4.063", "O 2.566 3.708 5.048", "O 4.323 10.068 9.977", "O 8.984 7.881 1.063", "O 5.585 2.682 11.901", "O 3.066 5.247 10.880", "O 7.483 1.781 6.256", "O 11.812 10.079 1.263", "O 3.958 8.291 0.090", "O 4.212 1.540 1.362", "O 5.496 9.839 7.184", "O 8.167 5.088 8.197", "O 1.656 6.125 1.145", "O 6.954 4.968 5.691", "O 10.152 4.237 5.639", "O 8.941 7.624 7.371", "O 6.946 12.333 7.950", "O 5.636 9.816 2.069", "O 9.909 12.454 2.054", "O 4.551 11.780 0.164", "O 10.043 5.113 1.284", "O 6.802 6.757 2.169", "O 6.037 6.484 11.883", "O 10.615 9.337 4.347", "O 11.680 1.811 5.699", "O 12.484 4.251 12.418", "O 8.234 12.038 10.774", "O 8.414 5.159 11.147", "O 4.456 6.179 5.862", "O 1.030 0.439 0.994", "O 4.823 7.126 8.704", "O 8.562 3.042 3.907", "O 3.835 1.065 4.374", "O 9.367 10.317 12.488", "O 2.062 12.502 10.735", "O 8.894 1.866 0.311", "O 8.250 9.744 3.103", "O 10.547 3.094 10.825", "O 1.925 8.981 2.176", "O 9.957 8.238 10.721", "O 1.895 6.178 4.176", "O 9.788 10.867 8.830", "O 0.805 8.579 4.817", "O 7.395 8.489 9.383", "O 1.976 10.147 12.450", "O 1.989 3.376 2.325", "O 0.413 5.019 6.073", "O 11.816 11.105 6.665", "O 0.682 2.992 9.530", "O 11.951 11.588 3.664", "O 5.491 3.960 9.419", "O 1.660 10.810 8.441", "O 12.421 10.186 10.697", "O 7.319 11.976 0.914", "O 7.343 4.045 0.908", "O 2.307 2.623 11.694", "O 1.477 1.432 6.870", "O 3.160 4.900 8.020", "O 4.242 4.758 0.872"], "greatest_shear_stress_from_being_held_cubic_GPa": 1.8}, "network_in_r²SCAN": {"percent_of_atoms_by_their_number_of_bonds": {"In": {"5": 40, "6": 60}, "Y": {"6": 40, "7": 50, "8": 10}, "O": {"3": 17, "4": 81, "5": 2}}, "bonds'_quartiles_Å": {"In–O": [2.112, 2.166, 2.232], "Y–O": [2.27, 2.325, 2.387]}, "percent_of_linked_polyhedra_that_share": {"a corner": 62, "an edge": 36, "a face": 2}, "radius_of_a_cell's_widest_void_to_the_nuclei_Å": 2.3, "Bragg_strength": 0.28, "percent_of_crystal-like_atoms": 0, "mean_Bader_charges_e": {"In": 1.92, "Y": 2.25, "O": -1.31}}, "edge_states_in_HSE06": {"highest_filled": {"atoms_that_it_is_spread_over": 6, "percent_on": {"In": 5, "Y": 1, "O": 94}}, "lowest_empty": {"atoms_that_it_is_spread_over": 135, "percent_on": {"In": 41, "Y": 3, "O": 56}}}, "warnings_on_these_values": ["permittivities: soft_polar_mode", "DD-PBE0's ε∞: coarse_field_mesh"], "values": {"gap, in eV": {"r²SCAN": 1.46, "TASK": 2.33, "HSE06": 2.4, "HISS": 3.29, "DD-PBE0": 3.08, "DD-RSH-CAM": 3.8}, "valence edge against a reference at the O atoms, in eV": {"r²SCAN": -10.53, "TASK": -11.06, "HSE06": -11.24, "HISS": -12.29, "DD-PBE0": -11.64, "DD-RSH-CAM": -12.4}, "conduction edge against a reference at the O atoms, in eV": {"r²SCAN": -9.07, "TASK": -8.73, "HSE06": -8.84, "HISS": -9.0, "DD-PBE0": -8.56, "DD-RSH-CAM": -8.6}, "electron's effective mass, in m₀": {"r²SCAN": 0.246, "TASK": 0.294, "HSE06": 0.26}, "optical permittivity ε∞": {"r²SCAN": 4.44, "DD-PBE0": 4.05}, "ions' part of the static permittivity": {"r²SCAN": 12.1}, "density, in g/cm³": {"r²SCAN": 6.69}, "mean In–O bond, in Å": {"r²SCAN": 2.187}, "mean Y–O bond, in Å": {"r²SCAN": 2.366}, "mean number of bonds of In": {"r²SCAN": 5.6}, "mean number of bonds of Y": {"r²SCAN": 6.7}, "mean number of bonds of O": {"r²SCAN": 3.86}}, "ageing_in_r²SCAN": {"trials": 330, "distinct_lower_forms_found,_summed_over_their_rounds": 0, "lower_forms_taken": 0, "each_cell's_fall_in_energy_eV": [0.0], "like_trials_afterwards_at_random_sites": 24, "falls_of_over_0.04_eV_in_those": []}, "note_on_the_runs": "A run of the ageing, or of its test, holds up to about 50 relaxations, of which only the longest gives the steps and atoms below. A figure in a warning there is one run's.", "run_times": ["anneals by molecular dynamics, and relaxations with a learned potential, and not DFT, 3 runs (150 atoms): 84 to 1,013 s each on one shared H100.", "r²SCAN relaxation of the atoms and the volume, in our DFT code (150 atoms): 67 s on 16 vCPUs (Intel Xeon).", "rough r²SCAN relaxations that age the cell, in our DFT code, 110 runs (149 to 151 atoms): 198 to 1,532 s each on 8 vCPUs (AMD EPYC, Intel Xeon).", "permittivities by perturbation theory, in r²SCAN and then DD-PBE0, in our DFT code (150 atoms): 80 s on one H100.", "single points in r²SCAN, TASK, HSE06, HISS, DD-PBE0, DD-RSH-CAM, with the search for lower states, in our DFT code (150 atoms): 3,905 s on 32 vCPUs (AMD EPYC).", "effective masses by perturbation theory, in r²SCAN, TASK and HSE06, in our DFT code (150 atoms): 259 s on 32 vCPUs (AMD EPYC).", "r²SCAN relaxations that test the cell's ageing, in our DFT code (151 atoms): 1,686 s on 16 vCPUs (AMD EPYC)."]}